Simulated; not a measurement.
{"series": "Selective deposition: a molecule's loss from a layer of butanal on each surface, by H₂ [hydrogen]", "what_changes": "the surface", "about": "These values are gathered from the members' own records, and the series may have further members that aren't given here. A pair of members is compared in the methods that have both. The methods disagree on it if two put it in opposite orders, each by more than any stated margin, and it's otherwise too close to tell if one is within that margin. Signs are counted likewise. A percentage is null where the mean size is within the margin. Agreement between methods doesn't show that they're right.", "quantities": [{"quantity": "the energy of the fastest reaction's top, from the reactants, in eV", "methods_and_checks": ["Each member is the first loss from one small, full layer, of a molecule from its better-held half (or of the nearest pairs, for a disulfide). A molecule's going back as it came is left out of the losses by heat. Which sorts were searched depends on what lies near those molecules, such as a proton of the face's, so a difference between members may be their packings' doing. A lower path, or another reaction altogether, may exist. Plane-wave PAW DFT on slabs in the DFT code. Learned potentials proposed the structures, r²SCAN+rVV10 converged them, and any other method is a single point on those. Energies have no zero-point terms. The fastest of the searched reactions is taken for each member, by transition-state theory at 250 °C and 10 Pa, so its sort can change along the series. No rate can exceed the gas's collisions with a site. A star marks what is bound to the surface, and an amorphous face is one small patch, whose sites may not be typical. A product can fall back until its by-product leaves, or until a further step uses it up, which is assumed to take a second. An H atom that splits off an arriving molecule on a metal is assumed not to return. This method's transition states missed our check against measurements: r²SCAN+rVV10 put 18 of 19, mostly of small molecules on silicon and metals, lower against the gas than experiments do, and was off by 0.38 eV on average (76% of their mean size, or 3.7 decades in a rate at 250 °C), and rev-vdW-DF2 by 0.30 eV (59%). A second check judged r²SCAN+rVV10's mean errors by pass marks that we fixed beforehand. Its measurements are mostly of small molecules, and its desorptions mostly of weakly bound ones, near 200 K. The 55 free-energy barriers to desorption from metals were 22% off, mostly too high, which passes, but is no better than guessing one value for all (rev-vdW-DF2 was 30% off, mostly too low, and misses). Without Au and Ag r²SCAN+rVV10's error is 32%, which would miss. The 31 on bare oxides and graphite were 18% off, which passes (rev-vdW-DF2 was 29% off, and misses). The 20 prefactors of desorption were 1.5 decades off, mostly too high, which only just passes, but is no better than guessing one value for all. The 16 free-energy barriers to a first reaction on metals were 26% off, mostly too low, which misses (rev-vdW-DF2 was 26% off, mostly too low, and misses). The 14 free-energy barriers to a layer's decomposition on metals were 51% off, mostly too high, which misses, and is no better than guessing one value for all (rev-vdW-DF2 was 50% off, and misses). The worst was four times too high, in a perfect layer that left its fragments no free site, and 3 more layers gave no value. The 10 chances that a precursor reacts at a collision were 4.2 decades off, too high in 8, which misses, and is no better than guessing one value for all (rev-vdW-DF2 was 4.0 decades off, too high in 8, and misses). About half of those references are our estimates from the dose that saturates a face, whereas the calculation is for its best site. The 12 chances that H₂ or CH₄ reacts at a collision with a metal were 1.6 decades off, too high in 12, which passes (rev-vdW-DF2 was 1.0 decades off, too high in 10, and passes). The 43 full layers' densities were 27% off, which misses. On metals the outcome was right for 42 of 43 molecules that react on heating, and 18 of 27 that leave whole, which misses. Another 5 of its slowest cases hadn't ended. No rate was checked for a precursor of Mo, Ru or Hf, on a native oxide, or for any precursor on a layer. These are calculated steps on ideal slabs, and no forecast of whether or where a film grows, even where the methods agree. A rule that we built on such steps called 22 of 50 published cases of selective deposition rightly (44%), where always saying “no selectivity” gets 25."], "members": [{"member": "bare Co(0001)", "note": "C₄H₇O* + H₂ → butanal + H*. Bonds changed as its surface was relaxed, so that may differ from its description. Its saddle is that of one stage of the reaction, and wasn't joined to the reactants and the product, so a higher one may lie on the way. Its cell is the wider one. The layer is crowded, in that its weakest molecule gains 0.4 eV less than a lone one in r²SCAN+rVV10. Any one molecule's loss can relieve that, so a fast loss may only thin the layer.", "r²SCAN+rVV10": 0.46, "rev-vdW-DF2": 0.08, "optB88-vdW": 0.19}, {"member": "bare Mo(110)", "note": "C₄H₇O* + H₂ → butanal + H*. Its saddle is very loose, or another motion's. Its cell is the wider one. The layer is crowded, in that its weakest molecule gains 1.8 eV less than a lone one in r²SCAN+rVV10. Any one molecule's loss can relieve that, so a fast loss may only thin the layer.", "r²SCAN+rVV10": 0.79, "rev-vdW-DF2": 0.88, "optB88-vdW": 0.77}, {"member": "bare Pt(111)", "note": "C₄H₇O* + H₂ → butanal + H*. Its saddle is DFT's version of a proposed path's top, and wasn't joined to the reactants and the product, so a higher one may lie on the way. Its cell is the wider one. The layer is crowded, in that its weakest molecule gains 0.7 eV less than a lone one in r²SCAN+rVV10. Any one molecule's loss can relieve that, so a fast loss may only thin the layer.", "r²SCAN+rVV10": 0.54, "rev-vdW-DF2": 0.63, "optB88-vdW": 0.69}, {"member": "bare TiN(100)", "note": "C₄H₇O* + H₂ → butanal + H*. In r²SCAN+rVV10 its products lie 1.03 eV above that top, which can matter more to its rate. Its cell is the wider one. The layer is crowded, in that its weakest molecule gains 0.4 eV less than a lone one in r²SCAN+rVV10. Any one molecule's loss can relieve that, so a fast loss may only thin the layer.", "r²SCAN+rVV10": 0.73, "rev-vdW-DF2": 0.76, "optB88-vdW": 0.76}, {"member": "bare W(110)", "note": "C₄H₇O* + H₂ → butanal + H*. Its saddle is very loose, or another motion's. In r²SCAN+rVV10 its products lie 0.32 eV above that top, which can matter more to its rate. Its cell is the wider one. The layer is crowded, in that its weakest molecule gains 0.4 eV less than a lone one in r²SCAN+rVV10. Any one molecule's loss can relieve that, so a fast loss may only thin the layer. ", "r²SCAN+rVV10": 1.06, "rev-vdW-DF2": 1.09, "optB88-vdW": 1.08}, {"member": "hydroxylated monoclinic ZrO₂(-111), with 4.5 bridging OH per nm²", "note": "C₄H₉O₂* + H₂ → C₄H₁₀O₂ + H*. In r²SCAN+rVV10 its products lie 1.50 eV above that top, which can matter more to its rate.", "r²SCAN+rVV10": 1.17, "rev-vdW-DF2": 1.2, "optB88-vdW": 1.24, "HSE06-D3(BJ)": 1.15, "ωB97M-V": 1.29}], "agreement": {"margin": 0.03, "all methods": {"on_each_member's_sign": {"agree": 6, "disagree": 0}, "on_each_pair's_order": {"agree": 14, "disagree": 0, "too_close_to_tell": 1}}, "rev-vdW-DF2 against r²SCAN+rVV10": {"on_each_member's_sign": {"agree": 6, "disagree": 0}, "on_each_pair's_order": {"agree": 15, "disagree": 0}, "mean_difference": -0.0183, "mean_absolute_difference_as_percent_of_the_mean_size": 13.7, "mean_absolute_difference_in_changes_between_members_as_percent_of_their_mean_size": 48.9}, "optB88-vdW against r²SCAN+rVV10": {"on_each_member's_sign": {"agree": 6, "disagree": 0}, "on_each_pair's_order": {"agree": 14, "disagree": 0, "too_close_to_tell": 1}, "mean_difference": -0.00333, "mean_absolute_difference_as_percent_of_the_mean_size": 11.8, "mean_absolute_difference_in_changes_between_members_as_percent_of_their_mean_size": 46.0}}}, {"quantity": "the fastest reaction's effective free-energy barrier G at 250 °C and 10 Pa, in eV, such that its rate for a site is (kT/h) exp(−G/kT)", "methods_and_checks": ["Each member is the first loss from one small, full layer, of a molecule from its better-held half (or of the nearest pairs, for a disulfide). A molecule's going back as it came is left out of the losses by heat. Which sorts were searched depends on what lies near those molecules, such as a proton of the face's, so a difference between members may be their packings' doing. A lower path, or another reaction altogether, may exist. Plane-wave PAW DFT on slabs in the DFT code. Learned potentials proposed the structures, r²SCAN+rVV10 converged them, and any other method is a single point on those. Energies have no zero-point terms. The fastest of the searched reactions is taken for each member, by transition-state theory at 250 °C and 10 Pa, so its sort can change along the series. No rate can exceed the gas's collisions with a site. A star marks what is bound to the surface, and an amorphous face is one small patch, whose sites may not be typical. A product can fall back until its by-product leaves, or until a further step uses it up, which is assumed to take a second. An H atom that splits off an arriving molecule on a metal is assumed not to return. This method's transition states missed our check against measurements: r²SCAN+rVV10 put 18 of 19, mostly of small molecules on silicon and metals, lower against the gas than experiments do, and was off by 0.38 eV on average (76% of their mean size, or 3.7 decades in a rate at 250 °C), and rev-vdW-DF2 by 0.30 eV (59%). A second check judged r²SCAN+rVV10's mean errors by pass marks that we fixed beforehand. Its measurements are mostly of small molecules, and its desorptions mostly of weakly bound ones, near 200 K. The 55 free-energy barriers to desorption from metals were 22% off, mostly too high, which passes, but is no better than guessing one value for all (rev-vdW-DF2 was 30% off, mostly too low, and misses). Without Au and Ag r²SCAN+rVV10's error is 32%, which would miss. The 31 on bare oxides and graphite were 18% off, which passes (rev-vdW-DF2 was 29% off, and misses). The 20 prefactors of desorption were 1.5 decades off, mostly too high, which only just passes, but is no better than guessing one value for all. The 16 free-energy barriers to a first reaction on metals were 26% off, mostly too low, which misses (rev-vdW-DF2 was 26% off, mostly too low, and misses). The 14 free-energy barriers to a layer's decomposition on metals were 51% off, mostly too high, which misses, and is no better than guessing one value for all (rev-vdW-DF2 was 50% off, and misses). The worst was four times too high, in a perfect layer that left its fragments no free site, and 3 more layers gave no value. The 10 chances that a precursor reacts at a collision were 4.2 decades off, too high in 8, which misses, and is no better than guessing one value for all (rev-vdW-DF2 was 4.0 decades off, too high in 8, and misses). About half of those references are our estimates from the dose that saturates a face, whereas the calculation is for its best site. The 12 chances that H₂ or CH₄ reacts at a collision with a metal were 1.6 decades off, too high in 12, which passes (rev-vdW-DF2 was 1.0 decades off, too high in 10, and passes). The 43 full layers' densities were 27% off, which misses. On metals the outcome was right for 42 of 43 molecules that react on heating, and 18 of 27 that leave whole, which misses. Another 5 of its slowest cases hadn't ended. No rate was checked for a precursor of Mo, Ru or Hf, on a native oxide, or for any precursor on a layer. These are calculated steps on ideal slabs, and no forecast of whether or where a film grows, even where the methods agree. A rule that we built on such steps called 22 of 50 published cases of selective deposition rightly (44%), where always saying “no selectivity” gets 25."], "members": [{"member": "bare Co(0001)", "note": "C₄H₇O* + H₂ → butanal + H*. Bonds changed as its surface was relaxed, so that may differ from its description. Its saddle is that of one stage of the reaction, and wasn't joined to the reactants and the product, so a higher one may lie on the way. In r²SCAN+rVV10 that rate is 10^-2.3 s⁻¹. Its cell is the wider one. The layer is crowded, in that its weakest molecule gains 0.4 eV less than a lone one in r²SCAN+rVV10. Any one molecule's loss can relieve that, so a fast loss may only thin the layer.", "r²SCAN+rVV10": 1.59, "rev-vdW-DF2": 1.21, "optB88-vdW": 1.32}, {"member": "bare Mo(110)", "note": "C₄H₇O* + H₂ → butanal + H*. Its saddle is very loose, or another motion's. In r²SCAN+rVV10 that rate is 10^-4.7 s⁻¹. Its cell is the wider one. The layer is crowded, in that its weakest molecule gains 1.8 eV less than a lone one in r²SCAN+rVV10. Any one molecule's loss can relieve that, so a fast loss may only thin the layer.", "r²SCAN+rVV10": 1.85, "rev-vdW-DF2": 1.93, "optB88-vdW": 1.83}, {"member": "bare Pt(111)", "note": "C₄H₇O* + H₂ → butanal + H*. Its saddle is DFT's version of a proposed path's top, and wasn't joined to the reactants and the product, so a higher one may lie on the way. In r²SCAN+rVV10 that rate is 10^-3.1 s⁻¹. Its cell is the wider one. The layer is crowded, in that its weakest molecule gains 0.7 eV less than a lone one in r²SCAN+rVV10. Any one molecule's loss can relieve that, so a fast loss may only thin the layer.", "r²SCAN+rVV10": 1.68, "rev-vdW-DF2": 1.77, "optB88-vdW": 1.82}, {"member": "bare TiN(100)", "note": "C₄H₇O* + H₂ → butanal + H*. In r²SCAN+rVV10 its products lie 1.03 eV above that top, which can matter more to its rate. In r²SCAN+rVV10 that rate is 10^-8.4 s⁻¹. Its cell is the wider one. The layer is crowded, in that its weakest molecule gains 0.4 eV less than a lone one in r²SCAN+rVV10. Any one molecule's loss can relieve that, so a fast loss may only thin the layer.", "r²SCAN+rVV10": 2.23, "rev-vdW-DF2": 2.01, "optB88-vdW": 2.22}, {"member": "bare W(110)", "note": "C₄H₇O* + H₂ → butanal + H*. Its saddle is very loose, or another motion's. In r²SCAN+rVV10 its products lie 0.32 eV above that top, which can matter more to its rate. In r²SCAN+rVV10 that rate is 10^-8.1 s⁻¹. Its cell is the wider one. The layer is crowded, in that its weakest molecule gains 0.4 eV less than a lone one in r²SCAN+rVV10. Any one molecule's loss can relieve that, so a fast loss may only thin the layer. ", "r²SCAN+rVV10": 2.2, "rev-vdW-DF2": 2.22, "optB88-vdW": 2.22}, {"member": "hydroxylated monoclinic ZrO₂(-111), with 4.5 bridging OH per nm²", "note": "C₄H₉O₂* + H₂ → C₄H₁₀O₂ + H*. In r²SCAN+rVV10 its products lie 1.50 eV above that top, which can matter more to its rate. In r²SCAN+rVV10 that rate is 10^-17.8 s⁻¹.", "r²SCAN+rVV10": 3.2, "rev-vdW-DF2": 3.05, "optB88-vdW": 3.32, "HSE06-D3(BJ)": 3.09, "ωB97M-V": 3.2}], "agreement": {"margin": 0.05, "all methods": {"on_each_member's_sign": {"agree": 6, "disagree": 0}, "on_each_pair's_order": {"agree": 13, "disagree": 0, "too_close_to_tell": 2}}, "rev-vdW-DF2 against r²SCAN+rVV10": {"on_each_member's_sign": {"agree": 6, "disagree": 0}, "on_each_pair's_order": {"agree": 14, "disagree": 0, "too_close_to_tell": 1}, "mean_difference": -0.0933, "mean_absolute_difference_as_percent_of_the_mean_size": 7.4, "mean_absolute_difference_in_changes_between_members_as_percent_of_their_mean_size": 34.0}, "optB88-vdW against r²SCAN+rVV10": {"on_each_member's_sign": {"agree": 6, "disagree": 0}, "on_each_pair's_order": {"agree": 13, "disagree": 0, "too_close_to_tell": 2}, "mean_difference": -0.00333, "mean_absolute_difference_as_percent_of_the_mean_size": 4.5, "mean_absolute_difference_in_changes_between_members_as_percent_of_their_mean_size": 24.9}}}, {"quantity": "the fastest reaction's barrier from the bound molecule, in eV", "methods_and_checks": ["Each member is the first loss from one small, full layer, of a molecule from its better-held half (or of the nearest pairs, for a disulfide). A molecule's going back as it came is left out of the losses by heat. Which sorts were searched depends on what lies near those molecules, such as a proton of the face's, so a difference between members may be their packings' doing. A lower path, or another reaction altogether, may exist. Plane-wave PAW DFT on slabs in the DFT code. Learned potentials proposed the structures, r²SCAN+rVV10 converged them, and any other method is a single point on those. Energies have no zero-point terms. The fastest of the searched reactions is taken for each member, by transition-state theory at 250 °C and 10 Pa, so its sort can change along the series. No rate can exceed the gas's collisions with a site. A star marks what is bound to the surface, and an amorphous face is one small patch, whose sites may not be typical. A product can fall back until its by-product leaves, or until a further step uses it up, which is assumed to take a second. An H atom that splits off an arriving molecule on a metal is assumed not to return. This method's transition states missed our check against measurements: r²SCAN+rVV10 put 18 of 19, mostly of small molecules on silicon and metals, lower against the gas than experiments do, and was off by 0.38 eV on average (76% of their mean size, or 3.7 decades in a rate at 250 °C), and rev-vdW-DF2 by 0.30 eV (59%). A second check judged r²SCAN+rVV10's mean errors by pass marks that we fixed beforehand. Its measurements are mostly of small molecules, and its desorptions mostly of weakly bound ones, near 200 K. The 55 free-energy barriers to desorption from metals were 22% off, mostly too high, which passes, but is no better than guessing one value for all (rev-vdW-DF2 was 30% off, mostly too low, and misses). Without Au and Ag r²SCAN+rVV10's error is 32%, which would miss. The 31 on bare oxides and graphite were 18% off, which passes (rev-vdW-DF2 was 29% off, and misses). The 20 prefactors of desorption were 1.5 decades off, mostly too high, which only just passes, but is no better than guessing one value for all. The 16 free-energy barriers to a first reaction on metals were 26% off, mostly too low, which misses (rev-vdW-DF2 was 26% off, mostly too low, and misses). The 14 free-energy barriers to a layer's decomposition on metals were 51% off, mostly too high, which misses, and is no better than guessing one value for all (rev-vdW-DF2 was 50% off, and misses). The worst was four times too high, in a perfect layer that left its fragments no free site, and 3 more layers gave no value. The 10 chances that a precursor reacts at a collision were 4.2 decades off, too high in 8, which misses, and is no better than guessing one value for all (rev-vdW-DF2 was 4.0 decades off, too high in 8, and misses). About half of those references are our estimates from the dose that saturates a face, whereas the calculation is for its best site. The 12 chances that H₂ or CH₄ reacts at a collision with a metal were 1.6 decades off, too high in 12, which passes (rev-vdW-DF2 was 1.0 decades off, too high in 10, and passes). The 43 full layers' densities were 27% off, which misses. On metals the outcome was right for 42 of 43 molecules that react on heating, and 18 of 27 that leave whole, which misses. Another 5 of its slowest cases hadn't ended. No rate was checked for a precursor of Mo, Ru or Hf, on a native oxide, or for any precursor on a layer. These are calculated steps on ideal slabs, and no forecast of whether or where a film grows, even where the methods agree. A rule that we built on such steps called 22 of 50 published cases of selective deposition rightly (44%), where always saying “no selectivity” gets 25."], "members": [{"member": "bare TiN(100)", "note": "C₄H₇O* + H₂ → butanal + H*. In r²SCAN+rVV10 its products lie 1.03 eV above that top, which can matter more to its rate. Its cell is the wider one. The layer is crowded, in that its weakest molecule gains 0.4 eV less than a lone one in r²SCAN+rVV10. Any one molecule's loss can relieve that, so a fast loss may only thin the layer.", "r²SCAN+rVV10": 0.85, "rev-vdW-DF2": 0.8, "optB88-vdW": 0.84}, {"member": "bare W(110)", "note": "C₄H₇O* + H₂ → butanal + H*. Its saddle is very loose, or another motion's. In r²SCAN+rVV10 its products lie 0.32 eV above that top, which can matter more to its rate. Its cell is the wider one. The layer is crowded, in that its weakest molecule gains 0.4 eV less than a lone one in r²SCAN+rVV10. Any one molecule's loss can relieve that, so a fast loss may only thin the layer. ", "r²SCAN+rVV10": 1.11, "rev-vdW-DF2": 1.14, "optB88-vdW": 1.15}, {"member": "hydroxylated monoclinic ZrO₂(-111), with 4.5 bridging OH per nm²", "note": "C₄H₉O₂* + H₂ → C₄H₁₀O₂ + H*. In r²SCAN+rVV10 its products lie 1.50 eV above that top, which can matter more to its rate.", "r²SCAN+rVV10": 1.28, "rev-vdW-DF2": 1.3, "optB88-vdW": 1.38, "HSE06-D3(BJ)": 1.27, "ωB97M-V": 1.43}], "agreement": {"margin": 0.03, "all methods": {"on_each_member's_sign": {"agree": 3, "disagree": 0}, "on_each_pair's_order": {"agree": 3, "disagree": 0}}, "rev-vdW-DF2 against r²SCAN+rVV10": {"on_each_member's_sign": {"agree": 3, "disagree": 0}, "on_each_pair's_order": {"agree": 3, "disagree": 0}, "mean_difference": 0.0, "mean_absolute_difference_as_percent_of_the_mean_size": 3.1, "mean_absolute_difference_in_changes_between_members_as_percent_of_their_mean_size": 18.6}, "optB88-vdW against r²SCAN+rVV10": {"on_each_member's_sign": {"agree": 3, "disagree": 0}, "on_each_pair's_order": {"agree": 3, "disagree": 0}, "mean_difference": 0.0433, "mean_absolute_difference_as_percent_of_the_mean_size": 4.6, "mean_absolute_difference_in_changes_between_members_as_percent_of_their_mean_size": 25.6}}}]}